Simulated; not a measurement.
{"formula": "PuB12", "space_group": "Fm-3m", "property": "relaxed structure and formation energy", "method": {"name": "r²SCAN", "program": "dft", "known_error": "On compounds of Pa to Cm in our tests, with or without rVV10, it missed over 50 measured formation enthalpies by 0.07 to 0.08 eV per atom and 147 volumes by 2.2% on average."}, "notes": ["A learned potential took the relaxation's first steps, and DFT finished it. No distortion of lower symmetry was looked for, except any that an order of spins or orbitals brings, so the crystal may be unstable against one.", "The values with spin–orbit coupling rest on a further run, with no atom moved and the spins started along c. All the others leave it out. With Pa to Cm we haven't tested the coupling's effect on the formation energy, which can differ much between functionals.", "The hull is built from a list of measured and predicted phases of these elements, in the same method. Most of those were relaxed by a learned potential and then loosely by DFT, which in a few left the potential's cell as it was.", "In our tests the cohesive energies of Th to Cm missed by up to 1 eV per atom.", "The density takes Pu's mass number as 244.", "Our list of phases has no other structure of this formula, so none was compared.", "A partly filled 5f shell has several states in r²SCAN, and a calculation can end in one that is up to 0.1 eV per atom above the lowest, with another gap and another ranking of the magnetic orders.", "The moments on plutonium are the spins alone, without the orbital moment, which opposes the spin and is usually as large or larger. The real moments on plutonium, and their order, may be quite different, or they may vanish. With five 5f electrons plutonium's real moment is about 1 μB at most, and with six it is zero, so a larger spin here doesn't mean a larger real moment.", "Plutonium has no stable isotope, so this crystal is radioactive.", "Its gap is called direct or indirect in the zone of the magnetic cell, which is 4 times as large as the crystal's primitive cell and folds its bands.", "r²SCAN can choose the wrong magnetic order, or give one to a crystal that really has none."], "caution": "Some of these results are doubtful; see the notes after them.", "values": {"formation_energy_eV_per_atom": -0.277, "energy_above_hull_meV_per_atom": 0, "cohesive_energy_eV_per_atom": 6.24, "band_gap_eV": 0.1, "gap_is_direct": false, "least_direct_gap_eV": 0.44, "density_g_per_cm3": 5.94, "volume_Å3_per_atom": 8.04, "magnetic_order": "antiferromagnetic", "kind_of_order_is_decided_in_this_method": true, "net_moment_μB_per_formula_unit": 0.0, "formation_energy_with_spin_orbit_eV_per_atom": -0.28, "band_gap_with_spin_orbit_eV": 0.0, "dimensions_of_bonding": 3, "is_polar": false, "nearest_neighbours_Å": {"B–B": 1.71, "Pu–B": 2.78}, "neighbours": {"Pu": "24 B at 2.78 Å", "B": "5 B (1 at 1.71 and 4 at 1.79 Å) and 2 Pu at 2.78 Å"}, "lowest_mixture_of_other_formulas": [{"formula": "PuB6", "space_group": "Pm-3m", "share_of_atoms": 0.538, "formation_energy_eV_per_atom": -0.509, "structure_is_from": "the Materials Project"}, {"formula": "B", "share_of_atoms": 0.462}], "energy_above_that_mixture_meV_per_atom": -4}, "measured": ["Measured: density 5.842 g/cm³ (fcc)."], "structure": {"cell": {"a": 7.476}, "sites": [["Pu", "4a", 0, 0, 0], ["B", "48i", 0.5, 0.1691, 0.1691]], "relaxed_in": "r²SCAN", "before_relaxation": {"source": "a calculated one from the Materials Project", "space_group": "Fm-3m", "cell": {"a": 7.469}, "sites": [["Pu", "4a", 0, 0, 0], ["B", "48i", 0.5, 0.1692, 0.1692]]}}, "notes_on_the_results": {"notes": ["The formation energy is relative to distorted δ-Pu (not its usual form, antiferromagnetic in r²SCAN, unlike the real metal) and α-rhombohedral B.", "The relaxed crystal is itself among the listed phases, one from the Materials Project, and the Materials Project or the COD lists a sample in its space group.", "With spin–orbit coupling it has no gap, as the valence and conduction bands overlap by at least 0.04 eV.", "In r²SCAN, a gap as narrow as this crystal's is often half the real one, or less."]}, "run_times": {"relaxation_and_ground_state": ["r²SCAN single point, 4 runs (13 atoms, spin-polarised): from 5 s (5×5×5 k-mesh) to 16 s (1,024 k-points) on 4 vCPUs (AMD EPYC), summing to 37 s.", "r²SCAN single point, 7 runs (spin-polarised): from 9 s (26 atoms, 216 k-points, light settings) to 28 s (52 atoms, 128 k-points, light settings) on 16 vCPUs (AMD EPYC), summing to 2.0 min.", "r²SCAN relaxation, 3 runs (spin-polarised, 5 steps): from 12 s (13 atoms, 7×7×7 k-mesh) to 47 s (52 atoms, 64 k-points) on 16 vCPUs (AMD EPYC), summing to 88 s.", "r²SCAN single point with band energies, 5 runs (52 atoms, spin-polarised): from 21 s (49 k-points, bands at 11 k-points) to 41 s (98 k-points, bands at 49 k-points) on 16 vCPUs (AMD EPYC), summing to 2.5 min.", "r²SCAN+SOC single point with band energies (52 atoms, 49 k-points, bands at 11 k-points): 4.0 min on 16 vCPUs (AMD EPYC).", "Together these used 2.7 vCPU-hours."]}}